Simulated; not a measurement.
{"step": "Al(CH3CH(CH2)CH3)2* → Al(CH3CH(CH2)CH3)* + CH3CH(CH2)CH3*", "abbreviations": {"CH3CH(CH2)CH3": "isobutyl, C4H9"}, "face": "Al₃Ta(110)", "about": "Part of a network of reactions for the thermal atomic layer deposition of Al3Ta on itself. The slab was cut from the crystal at rev-vdW-DF2's lattice (a = 3.846, c = 8.550 Å), and is 8.1 Å thick, with its lowest 57% of atoms held and Al outermost. In rev-vdW-DF2 it had the lowest surface energy of 23 endings of 9 low-index faces that aren't polar, each in its smallest cell, at chemical potentials midway between those of the film's equilibria with its two neighbouring solids. In rev-vdW-DF2's tests of this slab with Cl, CO and an adatom, a finer k-mesh than the energies' moved an energy of adsorption by up to 0.01 eV (0.7%), a wider cell (where the site was the same) by 0.01 eV (0.6%), and more held layers by 0.04 eV (2.3%), where the percentages are of those energies' mean size.", "method": "Plane-wave PAW DFT in our DFT code. rev-vdW-DF2 made the structures and vibrations, from starts that learned potentials proposed, and r²SCAN+rVV10, optB88-vdW and RPBE are single points on those structures. optB88-vdW is close kin to rev-vdW-DF2, so their agreement shows little, and RPBE has no dispersion, so it binds large fragments too weakly. A star marks what is adsorbed. Each fragment is alone in its cell on a clean face, where a film that grows is crowded and rough. Energies are electronic, with no zero-point energy unless they say so. The slab is Al66Ta18, with its lowest 48 atoms held, in a cell of 1.40 nm² by 27.5 Å, with a dipole correction. Its k-mesh is 2×2 shifted for structures and 3×3 for energies, which are extrapolated from a Gaussian smearing of 0.2 eV. Each energy had a search for lower electronic states. rev-vdW-DF2's also tested for a magnet, and the other methods have spin only where it found one. Wavenumbers are with the slab held still, so by the reduced mass the stretch of a bond to one of its atoms is too low, by up to about half where that atom is much the lighter. Reactants and products are each at their lowest found, and apart, from runs that aren't among those timed here. Atoms count as bonded within 1.22 times the sum of their covalent radii plus 0.1 Å, and hollows of different stacking aren't told apart.", "search": "The learned potential PET-MAD began 18 scans and 40 guesses with the bonds half made, and refined the lowest, which it also tried at 24 other places. Another learned potential climbed from 32 copies of the lowest tops. DFT tried 3 of the lowest paths, and a lower one may exist. Moves between sites and conformers are taken to be faster than the step. One calculator jumped between all these structures, which is the likely cause of any warning on its trajectory's energy.", "known_errors": ["Against 15 barriers of small molecules on Ru, Rh, Ir and NiAl, derived from measurements (three are those of functionals that match molecular beams, one of them RPBE), the mean absolute error was 0.41 eV (46% of the mean size) in rev-vdW-DF2, 0.50 (55%) in r²SCAN+rVV10, 0.35 (39%) in optB88-vdW and 0.16 (18%) in RPBE. On average rev-vdW-DF2 put the 7 from the gas 0.56 eV (77%) too low, the 5 splittings on the surface 0.29 eV (31%) too low and the 3 recombinations 0.28 eV (22%) too high. In rev-vdW-DF2, 29 differences between them of over 0.2 eV (0.87 on average) were 58% off, and 86% had the right sign. So rev-vdW-DF2 missed our pass mark (0.2 eV and 25%, with differences under 50% off and 85% right in sign). RPBE met it. Trends between faces are barely tested. No measured case had a halogen, a precursor or a large ligand, or was on Mo or a silicide.", "In all 26 whole reactions that were checked against tabulated enthalpies (of metal halides, carbonyls and RuO₄), all four methods put the way from the gaseous precursor to the film too far uphill, by a mean 1.6 to 1.9 eV a molecule (47% to 57% of the mean size). Their spread doesn't show this error, and how it's shared among the steps is unknown.", "A random 162 steps were searched again on PET-MAD alone, about three times as hard and from another seed. In rev-vdW-DF2 its top was over 0.1 eV lower (about 14% of a typical barrier) in 24, and that much higher in 11. Only 10 of the lower ones were converged saddles that lead to the products, and those were at most 0.5 eV lower.", "As a test of the program alone, VASP made r²SCAN+rVV10 single points on the same structures for 1099 steps of smaller fragments without spin. Its barriers differed from our DFT code's by a mean 0.004 eV (0.6% of their mean size), and by at most 0.03."], "outcome": "On the lowest proposed path DFT couldn't converge this step's saddle, so the barrier is only an estimate, which may be too high or too low. The top is no stationary point: DFT relaxed it with its reacting coordinates held where PET-MAD's path was highest, and with springs on any other bond within the adsorbate that was about to part. ", "reaction_energy_eV": {"rev-vdW-DF2": 0.21, "r²SCAN+rVV10": 0.28, "optB88-vdW": 0.22, "RPBE": -0.09, "range": "0.37 eV, 185% of their mean size (0.07 eV without RPBE)", "signs": "differ, but only by RPBE's"}, "in_rev-vdW-DF2": {"apart": {"Al(CH3CH(CH2)CH3)2*": "Al to 3 Al and 1 Ta", "Al(CH3CH(CH2)CH3)*": "Al to 3 Al and 1 Ta", "CH3CH(CH2)CH3*": "C to 1 Al"}, "at_the_top": {"bonds_to_the_slab_Å": {"Al1–Al(s)": [2.6, 2.63, 2.63], "Al1–Ta(s)": [3.04], "C2–Al(s)": [2.02]}, "own_bonds_Å": {"C2–C5": 1.53, "C5–C7": 1.53, "C5–C11": 1.53, "Al1–C15": 2.0, "C15–C18": 1.54, "C18–C20": 1.53, "C18–C24": 1.53}, "bader_charge_e": "not given, as its basins were doubtful", "work_function_eV": {"clean": 4.01, "with_it": 4.0}, "d_band_centre_of_the_bonded_atoms_when_clean_eV": 0.47, "largest_move_of_a_slab_atom_Å": 0.32, "wavenumbers_cm-1": "32 35 39 49 55 59 72 100 105 117 147 197 211 235 237 237 266 284 344 371 375 398 413 544 606 610 650 798 802 892 902 927 928 934 937 979 984 1031 1041 1132 1138 1146 1147 1174 1183 1295 1299 1306 1308 1338 1347 1357 1365 1381 1387 1421 1428 1434 1437 1444 1446 1449 1451 2855 2867 2896 2899 2907 2914 2921 2927 2941 2954 2957 2970 2979 2984 2990 2994 2996 3005", "structure_Å": "Al1 0.00 0.00 1.20; C2 -3.54 2.05 2.32; H3 -2.70 1.47 2.75; H4 -4.44 1.42 2.48; C5 -3.69 3.38 3.07; H6 -4.40 4.02 2.51; C7 -2.35 4.11 3.15; H8 -1.93 4.30 2.15; H9 -2.45 5.09 3.66; H10 -1.62 3.52 3.71; C11 -4.28 3.17 4.47; H12 -3.62 2.52 5.07; H13 -5.26 2.68 4.42; H14 -4.39 4.12 5.01; C15 0.55 -0.14 3.12; H16 1.36 0.60 3.28; H17 1.00 -1.14 3.26; C18 -0.58 0.07 4.15; H19 -1.01 1.07 4.00; C20 -0.02 0.01 5.57; H21 0.77 0.77 5.72; H22 -0.81 0.19 6.32; H23 0.42 -0.98 5.78; C24 -1.70 -0.96 3.97; H25 -2.17 -0.89 2.98; H26 -2.49 -0.82 4.72; H27 -1.30 -1.99 4.09; Ta(s) -1.86 -0.02 -1.21; Al(s) 0.87 -0.02 -1.29; Al(s) -0.57 -2.26 -0.02; Al(s) -0.56 2.23 -0.03; Al(s) -3.31 2.17 0.31"}}, "notes": ["In r²SCAN+rVV10, RPBE the top lies below the reactants or the products, so the barrier is only the rise to the higher of those."], "run_times": ["a search for a fragment's poses with the learned potential PET-MAD (111 atoms): 722 s on 16 vCPUs (AMD EPYC).", "a search for a step's saddles with the learned potential PET-MAD (111 atoms): 772 s on 16 vCPUs (AMD EPYC).", "rev-vdW-DF2 search for a saddle and its ends in our DFT code, with the learned potential PET-MAD choosing the steps, 2 runs (111 atoms): 612 to 2,403 s each on 16 vCPUs (AMD EPYC).", "rev-vdW-DF2 relaxation of a slab in our DFT code (84 atoms): 35 s on 16 vCPUs (AMD EPYC).", "rev-vdW-DF2 single point on a slab in our DFT code, with a search for lower electronic states, 3 runs (84 to 111 atoms): 17 to 974 s each on 16 vCPUs (AMD EPYC, Intel Xeon).", "r²SCAN+rVV10 single point on a slab in our DFT code, with a search for lower electronic states, 2 runs (84 to 111 atoms): 101 to 151 s each on 16 vCPUs (AMD EPYC).", "optB88-vdW single point on a slab in our DFT code, with a search for lower electronic states, 2 runs (84 to 111 atoms): 38 to 57 s each on 16 vCPUs (AMD EPYC).", "RPBE single point on a slab in our DFT code, with a search for lower electronic states, 2 runs (84 to 111 atoms): 43 to 53 s each on 16 vCPUs (AMD EPYC).", "searches for saddles and their ends with a learned potential, and not DFT (111 atoms): 68 s on one shared H100.", "rev-vdW-DF2 force constants of an adsorbate by finite differences in our DFT code, 5 runs (111 atoms): 455 to 1,839 s each on 16 vCPUs (AMD EPYC, Intel Xeon)."]}